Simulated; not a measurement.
{"formula": "SrBi2ZrO6", "space_group": "R3", "property": "Seebeck coefficient against doping and temperature", "of": {"carriers": "holes"}, "method": {"name": "Boltzmann equation at a constant relaxation time, on HSE06's bands with spin–orbit coupling, as our own script fitted them to its levels and r²SCAN's", "program": "The DFT code and BoltzTraP2 26.3.1", "known_error": "In our only tests with gaps over 1 eV in r²SCAN, on three oxides and TiCoSb, whose gaps reach 2.2 eV, it fell short of all 14 measured coefficients, typically by a third."}, "notes": ["BoltzTraP2 interpolated the bands from 213 k-points that symmetry leaves distinct, and misses further points near the edges by about 1 meV.", "Each mass is that of one parabolic band with as many holes and the same conductivity or Seebeck coefficient.", "The values without an axis are for grains of all orientations side by side.", "While one sign of carrier conducts, the coefficient depends on how the relaxation time changes with energy, and not on its length. The second set of values has scattering in proportion to the density of states, which in doped crystals missed measurements by more, nearly always falling short, and sometimes had the wrong sign.", "Doping only moves the Fermi level in the static crystal's bands, which is crude at 10²¹ per cm³. Phonon drag and polarons are left out, and whether the crystal can be so doped or so heated isn't calculated.", "The remaining notes are on the crystal's structure and ground state.", "With spin–orbit coupling a gap in r²SCAN is usually too narrow, so it needn't be nearer the real one than the gap without."], "caution": "Some of these results are doubtful; see the notes after them.", "values": {"net_doping_per_cm3": [1e+18, 1e+19, 1e+20, 1e+21], "seebeck_coefficient_microvolt_per_K": {"300 K": [741, 543, 345, 153], "600 K": [785, 587, 388, 186], "900 K": [803, 604, 406, 203]}, "seebeck_coefficient_with_scattering_by_density_of_states_microvolt_per_K": {"300 K": [685, 487, 290, 105], "600 K": [757, 558, 360, 162], "900 K": [799, 600, 402, 205]}, "seebeck_coefficient_by_axis_microvolt_per_K": {"a": {"300 K": [740, 542, 344, 152], "600 K": [784, 586, 387, 186], "900 K": [800, 602, 403, 200]}, "c": {"300 K": [747, 548, 351, 156], "600 K": [788, 590, 391, 189], "900 K": [816, 617, 418, 218]}}, "conductivity_over_relaxation_time_1e18_per_ohm_m_s": {"300 K": [0.0056, 0.056, 0.55, 4.7], "600 K": [0.0031, 0.031, 0.31, 2.8], "900 K": [0.0021, 0.021, 0.21, 1.9]}, "conductivity_over_relaxation_time_by_axis_1e18_per_ohm_m_s": {"a": {"300 K": [0.0069, 0.069, 0.68, 5.8], "600 K": [0.0039, 0.038, 0.38, 3.4], "900 K": [0.0026, 0.026, 0.26, 2.3]}, "c": {"300 K": [0.0029, 0.029, 0.29, 2.5], "600 K": [0.0017, 0.017, 0.16, 1.5], "900 K": [0.0012, 0.012, 0.11, 1.0]}}, "fermi_level_below_the_valence_band_top_eV": {"300 K": [-0.17, -0.11, -0.05, 0.02], "600 K": [-0.4, -0.28, -0.16, -0.03], "900 K": [-0.63, -0.45, -0.28, -0.09]}, "conductivity_mass_in_electron_masses": {"300 K": [5.0, 5.0, 5.1, 6.0], "600 K": [9.0, 9.0, 9.1, 10], "900 K": [13, 13, 14, 15]}, "seebeck_mass_in_electron_masses": {"300 K": [6.8, 6.8, 6.8, 6.3], "600 K": [4.8, 4.8, 4.7, 4.3], "900 K": [3.7, 3.7, 3.6, 3.3]}, "highest_power_factor_over_relaxation_time_1e10_W_per_m_K2_s": {"300 K": 12, "600 K": 9.6, "900 K": 7.8}, "doping_at_that_power_factor_per_cm3": {"300 K": 7e+20, "600 K": 9e+20, "900 K": 1e+21}, "seebeck_coefficient_at_that_power_factor_microvolt_per_K": {"300 K": 184, "600 K": 200, "900 K": 203}, "gap_of_these_bands_eV": 3.52}, "structure": {"cell": {"a": 6.033, "c": 15.103}, "sites": [["Bi", "3a", 0, 0, 0], ["Bi", "3a", 0, 0, 0.4985], ["Sr", "3a", 0, 0, 0.7202], ["Zr", "3a", 0, 0, 0.2084], ["O", "9b", 0.0729, 0.4113, 0.7704], ["O", "9b", 0.0745, 0.7333, 0.264]], "relaxed_in": "r²SCAN", "starting_structure": "a guess, made by putting other elements into a known structure and scaling its cell"}, "ground_state": {"method": "r²SCAN", "program": "dft", "energy_above_hull_meV_per_atom": 92, "magnetic_order": "none"}, "notes_on_the_results": {"notes": ["The holes are so heavy that they may hop rather than move in bands, which the calculation assumes.", "The bands are r²SCAN's, corrected by a fit to HSE06's own levels at 47 k-points. Near the edges the fit misses a point that is left out of it by about 2 meV, on average.", "The bands have a gap of 3.52 eV, against a gap of 2.87 eV in r²SCAN with spin–orbit coupling.", "Within 0.3 eV of their top, the valence bands have maxima at a point near k = (0.65, −0.44, 0.56) (2 valleys, in one spin–orbit branch), at a point near k = (0.64, −0.42, 0.6) (2 valleys, in one spin–orbit branch, 0.04 eV lower) and at Γ (one valley, in one spin–orbit branch, 0.11 eV lower). Here k is in the reciprocal axes of the conventional cell. Valleys with a barrier of under 15 meV between them count as one. Where the coupling parts the spins, a valley that is named for a point may lie beside it.", "The highest power factor is sought among the dopings of 10¹⁷ to 10²¹ per cm³ that give the coefficient the carriers' own sign, and leave the Fermi level within 0.5 eV of the gap. At 900 K it is still rising at one of those limits.", "The remaining notes are on the crystal's structure and ground state.", "The crystal's relaxation moved far from the starting structure.", "Without spin–orbit coupling, a wide gap in r²SCAN of an oxide of Bi is typically within about 10% of the measured edge of absorption."]}, "run_times": {"this_property": ["r²SCAN+SOC single point with band energies, 6 runs (10 atoms, 4×4×4 k-mesh): from 5 s (bands at 6 k-points) to 38 s (bands at 82 k-points) on 16 vCPUs, summing to 1.7 min.", "Gaussian-process model of a hybrid's correction to the bands, 3 runs: 2 to 3 s each on 4 vCPUs (Intel Xeon), summing to 7 s.", "HSE06+SOC single point with band energies, 2 runs (10 atoms, 3×3×3 k-mesh, light settings): 87 s (bands at 18 k-points) and 4.7 min (bands at 23 k-points) on 16 vCPUs.", "BoltzTraP2, band interpolation and Boltzmann transport (10 atoms, 8 bands, 213 irreducible k-points): 7 s on 4 vCPUs (Intel Xeon).", "BoltzTraP2, band interpolation and search for valleys (10 atoms, 8 bands, 213 irreducible k-points): 4 s on 4 vCPUs (Intel Xeon).", "Together these used 2.1 vCPU-hours."]}}